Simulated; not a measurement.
{"formula": "ReGaGe", "space_group": "I4mm", "property": "effective masses", "method": {"name": "r²SCAN without spin–orbit coupling or phonons, as the bare bands' conductivity masses, averaged over each edge's carriers at 300 K", "program": "The DFT code and BoltzTraP2 26.3.1", "known_error": "Our tests don't cover masses that fail their checks, or that are from a gap under 0.1 eV."}, "notes": ["Carrier masses, by BoltzTraP2 on the DFT code's bands in r²SCAN without spin–orbit coupling, whose gap is 0.09 eV. They are averaged over the carriers in all of a band edge's valleys at 300 K, with one relaxation time. Below, k is in the reciprocal axes of the conventional cell. The figures in these notes are only a guide, and aren't given as values.", "The remaining notes are on the crystal's structure and ground state.", "In an intermetallic compound, boride, carbide or silicide of a transition metal, the gap in r²SCAN can be too wide as well as too narrow."], "caution": "Some of these results are doubtful; see the notes after them.", "structure": {"cell": {"a": 3.258, "c": 8.144}, "sites": [["Re", "2a", 0, 0, 0], ["Ga", "2a", 0, 0, 0.331], ["Ge", "2a", 0, 0, 0.6571]], "relaxed_in": "r²SCAN", "starting_structure": "a calculated one, made by putting other elements into a structure from the Materials Project or the Crystallography Open Database and relaxing it with the learned potential PET-OMat"}, "values": {"electron_mass_mₑ": null, "hole_mass_mₑ": null}, "ground_state": {"method": "r²SCAN", "program": "dft", "energy_above_hull_meV_per_atom": 35, "magnetic_order": "none"}, "notes_on_the_results": {"notes": ["Electrons, whose edge lies at a point near k = (0.17, 0, 1): 0.46 mₑ in the ab plane and 0.26 along c, with a harmonic mean of 0.37. Their density-of-states mass, with all bands and valleys, is 0.94 mₑ. At the edge's own wavevector, the next band lies 2.05 eV higher. Among the states within 0.1 eV of the edge, that vertical distance falls to about 1.30 eV.", "Holes, whose edge lies at the zone-boundary point k = (0, 0, 1): 0.25 mₑ in the ab plane and 44.0 along c, with a harmonic mean of 0.38. Their density-of-states mass, with all bands and valleys, is 1.56 mₑ. At the edge's own wavevector, the next band lies 1.05 eV lower. Among the states within 0.1 eV of the edge, that vertical distance falls to about 0.95 eV.", "With a gap under 0.1 eV the masses are unsure, since a slight error in the levels could close it, or change a light mass greatly."]}, "run_times": {"this_property": ["r²SCAN single point with band energies, 6 runs (3 atoms, 512 k-points): from 3 s (bands at 1 k-point) to 9 s (bands at 320 k-points) on 4 vCPUs (AMD EPYC), summing to 39 s.", "BoltzTraP2, band interpolation and Boltzmann transport (3 atoms, 3 bands, 539 irreducible k-points): 9 s on 4 vCPUs (AMD EPYC).", "Together these used 3.2 vCPU-minutes."]}}